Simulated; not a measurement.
{"material": "amorphous Hf₇₃Ba₂₇ oxynitride with 49% N", "nominal_atomic_percent": {"Ba": 11.3, "Hf": 30.55, "N": 28.49, "O": 29.66}, "how_its_cells_were_made": "The learned potential PET-MAD-S 1.6 cooled 6 melts of about 98 atoms (starting temperature 4500 K) at 99 to 300 K/ps, with its pressure corrected to DFT's, to 45% of their starting temperature, and then to 300 K in a few ps. VASP, in r²SCAN+rVV10 without spin, then relaxed each glass's atoms and volume at 0 K. Springs kept the hot anions from pairing. So fast a quench leaves more disorder than a real glass has, and the composition may really crystallise or unmix.", "cell": "Number 2 of 6. One cell's values scatter about the glass's.", "atoms_in_the_cell": {"Ba": 11, "Hf": 30, "N": 28, "O": 29}, "structure": {"method": "A learned potential's quench, last relaxed in r²SCAN+rVV10 by our DFT code.", "cubic_cell_side_angstrom": 11.583, "positions_angstrom": {"Ba": [[3.37, 6.63, 1.09], [2.34, 8.76, 9.9], [3.56, 5.72, 7.8], [7.91, 0.2, 10.52], [3.04, 3.38, 2.93], [4.15, 0.71, 5.02], [4.15, 8.29, 5.37], [6.64, 6.8, 2.68], [9.96, 8.32, 9.16], [8.34, 10.57, 5.36], [10.17, 8.93, 1.67]], "Hf": [[10.04, 1.13, 2.63], [0.72, 5.46, 9.79], [9.61, 4.32, 3.53], [6.64, 3.26, 1.06], [0.71, 10.37, 3.99], [1.49, 11.08, 7.35], [1.34, 0.7, 1.5], [5.76, 9.01, 11.11], [9.89, 2.66, 0.11], [8.82, 4.62, 9.43], [0.23, 5.14, 6.79], [6.55, 8.26, 8.12], [7.24, 2.24, 3.9], [3.26, 9.81, 2.23], [0.65, 6.34, 4.0], [3.84, 3.75, 10.81], [5.21, 11.01, 8.35], [2.61, 2.19, 7.81], [5.94, 2.77, 7.72], [0.05, 2.14, 5.19], [3.76, 0.68, 11.26], [6.11, 0.34, 1.84], [6.09, 6.04, 10.43], [9.18, 7.19, 4.99], [0.95, 8.06, 6.42], [11.14, 2.61, 8.52], [11.3, 5.3, 1.19], [11.49, 11.54, 10.37], [8.88, 3.18, 6.37], [7.5, 5.82, 6.99]], "N": [[11.06, 0.95, 0.71], [1.95, 6.37, 5.63], [3.49, 0.13, 7.61], [2.58, 5.26, 10.5], [4.0, 0.06, 1.76], [1.65, 1.36, 6.14], [6.58, 7.33, 0.29], [1.27, 3.85, 8.1], [7.79, 6.34, 9.16], [8.12, 1.49, 1.64], [9.34, 2.29, 4.29], [0.59, 8.33, 4.02], [6.86, 2.39, 5.87], [5.07, 7.54, 9.5], [6.94, 9.67, 9.43], [11.49, 4.2, 4.89], [0.67, 6.83, 8.2], [8.27, 7.78, 6.72], [10.79, 4.15, 10.59], [0.62, 1.22, 3.35], [7.62, 3.86, 7.95], [8.5, 5.23, 5.24], [5.19, 4.64, 0.54], [10.13, 4.46, 7.81], [10.33, 1.82, 6.84], [1.28, 10.27, 1.95], [10.51, 3.49, 1.84], [10.32, 6.16, 2.78]], "O": [[1.41, 5.41, 2.28], [0.95, 1.1, 8.77], [3.82, 8.97, 0.41], [0.04, 6.74, 11.31], [4.12, 3.14, 6.87], [2.79, 10.33, 4.26], [8.38, 8.47, 3.72], [7.63, 4.09, 2.73], [10.2, 10.9, 3.47], [6.64, 0.23, 3.8], [3.62, 2.03, 9.68], [0.23, 10.11, 6.05], [10.12, 10.19, 10.85], [10.92, 6.82, 5.81], [2.43, 9.12, 7.25], [2.74, 2.36, 0.66], [0.43, 10.17, 8.9], [5.19, 4.25, 9.33], [6.66, 10.35, 0.82], [4.53, 10.73, 10.21], [5.67, 1.62, 0.14], [6.37, 1.0, 8.48], [5.53, 2.46, 2.73], [1.86, 11.51, 11.1], [10.1, 1.46, 9.87], [4.32, 8.17, 2.96], [5.75, 9.7, 6.89], [5.73, 6.5, 6.7], [8.03, 3.6, 11.1]]}}, "density": {"method": "The volume that VASP's r²SCAN+rVV10 gave after the learned potential's quench.", "known_error": "It was 4% from the measured density (root mean square) in 45 oxide glasses and dense films.", "g_per_cm3": 8.25}, "thermal_conductivity": {"method": "Calculated by the harmonic theory of Allen and Feldman, in r²SCAN+rVV10 without spin, by our plane-wave PAW DFT code. That relaxed the cell's atoms again at its volume, to 0.003 eV/Å, and found its force constants by perturbation theory, at 500 eV and Γ. They were interpolated to 4×4×4 wavevectors, with the long-ranged forces of the Born charges. A mode's diffusivity sums its couplings to the others by the heat flux, and we gave that sum's delta function a Gaussian's standard deviation of 0.96 meV, which is four spacings of the lower half of the modes. The modes have Bose–Einstein statistics, and the structure is frozen at every temperature. Anharmonicity, the long free paths of sound waves, any electrons' heat and a film's interfaces are left out.", "known_error": "It usually reads low, and it failed its check on films. For about 55 bulk oxide glasses at room temperature, it gave a median 0.8 of the measured value, and 0.65 to 1.1 for eight in ten. About a quarter of those were measured as diffusivities, which we multiplied by our own heat capacities. For 19 oxide and nitride films the median was 0.8 too, but that range was 0.5 to 1.6, and it predicted the changes between one laboratory's films no better than assuming none. In–Zn and In–Ga–Zn oxides read 0.45 to 0.75, and no oxide of Hf or Zr could be checked. Other temperatures are nearly unchecked, and the cold values can be much lower still, as Si₃N₄'s was at 100 K.", "at_300_k_w_per_m_k": 0.629, "along_x_y_and_z_at_300_k_w_per_m_k": [0.575, 0.637, 0.674], "by_temperature_w_per_m_k": {"100 K": 0.348, "150 K": 0.453, "200 K": 0.532, "250 K": 0.588, "300 K": 0.629, "400 K": 0.679, "500 K": 0.707, "600 K": 0.723}}, "dielectric_response": {"method": "Perturbation theory in r²SCAN+rVV10 by our DFT code, on a shifted 2×2×2 mesh, with the ions' part from the harmonic modes at Γ. One soft mode can dominate that part in a cell.", "known_error": "These weren't themselves checked against measurements. In 356 oxide cells both constants were a median 2% above those of a method in VASP, whose static constant erred by about 25% against measured oxides. That one was 1.6 to 1.8 times too high for five of nine films with much La or Zr, and only 0.4 to 0.6 of the four highest measured constants, those of Nb₂O₅, SrTa₂O₆, LaLuO₃ and a bismuth borate.", "electronic_dielectric_constant": 5.26, "static_dielectric_constant": 23.8, "mean_born_charges_e": {"Ba": 2.85, "Hf": 4.53, "N": -3.21, "O": -2.66}}, "notes_on_the_results": {"remarks": ["1 of the 6 melts showed Bragg peaks at first, and ended amorphous only when cooled again, faster."]}, "run_times": ["r²SCAN+rVV10 relaxation, perturbation theory with a field and Allen–Feldman sums in our DFT code (98 atoms): 971 s on 16 vCPUs (AMD EPYC)."]}